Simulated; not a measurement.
{"formula": "Co2MnSi", "space_group": "Fm-3m", "property": "relaxed structure and ground state", "method": {"name": "PBEsol", "program": "VASP 6.6.1", "in_general": "The crystal is relaxed with density functional theory in VASP, a plane-wave PAW code, using PBEsol, a GGA functional, with spin. DFT starts from a learned potential's guess (PET-MAD or PET-OMat) where that lies near the starting structure, and from the starting structure too where the guess goes far. A few collinear magnetic orders are tried wherever a moment survives, and the relaxation keeps the starting symmetry unless such an order lowers it. All this is at 0 K, for perfectly ordered crystals, without zero-point energy, spin–orbit coupling, a Hubbard U or long-range dispersion forces. VASP gives the energies, forces and stresses, and our own optimiser moves the atoms and the cell, with the stress corrected for the finite cutoff."}, "structure": {"cell": {"a": 5.562}, "sites": [["Co", "8c", 0.25, 0.25, 0.25], ["Mn", "4a", 0, 0, 0], ["Si", "4b", 0.5, 0.5, 0.5]], "relaxed_in": "PBEsol", "starting_structure": "a calculated one from the Materials Project", "before_relaxation": {"space_group": "Fm-3m", "cell": {"a": 5.585}, "sites": [["Co", "8c", 0.25, 0.25, 0.25], ["Mn", "4a", 0, 0, 0], ["Si", "4b", 0.5, 0.5, 0.5]]}}, "values": {"volume_Å3_per_atom": 10.76, "density_g_per_cm3": 7.75, "formation_energy_eV_per_atom": -0.454, "band_gap_eV": 0.0, "magnetic_order": "ferromagnetic", "net_spin_moment_μB_per_formula_unit": 5.0, "largest_atomic_spin_moment_μB": 2.83}, "notes_on_the_results": {"notes": ["Relaxed Co₂MnSi: space group Fm-3m, 4 atoms in the primitive cell, 10.76 Å³ per atom, 7.75 g/cm³", "Neighbours: Co has 4 Mn at 2.41 Å, 4 Si at 2.41 Å and 6 Co at 2.78 Å. Mn has 8 Co at 2.41 Å and 6 Si at 2.78 Å. Si has 8 Co at 2.41 Å and 6 Mn at 2.78 Å. The shortest Mn–Mn distance is 3.93 Å and Si–Si 3.93 Å.", "Formation energy: −0.454 eV per atom, from ferromagnetic hcp Co (space group P6_3/mmc), α-Mn (space group I-43m, taken as ferrimagnetic, unlike the real metal) and Si (space group Fd-3m).", "Magnetism: ferromagnetic, with a net moment of 5.00 μB per formula unit (μ₀M = 1.354 T). The moments within atomic spheres, whose radii are about 0.4 of each atom's shortest bond and so grow with it, are Co 1.08, Mn 2.83, Si −0.04 μB.", "This is the lowest state found from nine collinear starts. On the structure relaxed from parallel spins, rougher runs with fewer k-points give the states these energies in meV per Co or Mn atom, by the share of pairs that are opposed: parallel, 0; 1/4 of Co–Mn at 2.41 Å, 1/3 of Co–Co at 2.78 Å and half of Mn–Mn at 3.93 Å (0.8 μB on Co), +108; 1/4 of Co–Mn at 2.41 Å, half of Co–Co at 2.78 Å and half of Mn–Mn at 3.93 Å (0.6 μB on Co), +129. With each relaxed and with the full k-points, the best other state of this shape lies 128 meV per Co or Mn atom higher. One opposed order ends in a cell of another shape, which differs from this one by a strain of up to 15%, and lies 78 meV per Co or Mn atom above this state. That isn't a coupling of the spins, and isn't counted as one. An order that turns over less often, as with two layers up and two down, or unevenly, as with one spin in four, lies closer to parallel spins, at +108 meV per Co or Mn atom in the rougher runs, but isn't counted as the best other state. The list leaves out further states, from +138 up.", "Band gap (PBEsol): none, so it is a metal. The density of states at the Fermi level, averaged over about 0.1 eV, is 0.30 per eV per atom. Its spin polarisation is 100%, in favour of the majority spin. It is a half-metal: the minority spin has a gap of 0.78 eV, with the Fermi level 0.43 eV above the gap's lower edge."]}, "run_times": {"this_calculation": ["VASP, PBEsol single point, 11 runs: from 15 s (4 atoms, 8×8×8 k-mesh, light settings) to 1.9 min (8 atoms, 512 k-points, spin-polarised) on 16 vCPUs (AMD EPYC), summing to 12 min.", "VASP, PBEsol single point (16 atoms, 128 k-points, spin-polarised, light settings): 4.1 min on 32 vCPUs (Intel Xeon).", "The learned potential PET-OMat, finite-difference Hessian to precondition DFT's relaxation, 6 runs: from 8 s (4 atoms) to 10 s (8 atoms) on 4 vCPUs (AMD EPYC), summing to 56 s.", "VASP, PBEsol relaxation, 6 runs (spin-polarised): from 42 s (4 atoms, 432 k-points, 3 steps) to 7.3 min (8 atoms, 216 k-points, 9 steps) on 16 vCPUs (AMD EPYC), summing to 22 min.", "VASP, PBEsol single point with band energies (4 atoms, 14×14×14 k-mesh, bands at 113 k-points, spin-polarised): 71 s on 16 vCPUs (AMD EPYC).", "Together these used 11 vCPU-hours."]}}